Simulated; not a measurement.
{"formula": "Cs2MgFe(CN)6", "space_group": "Fm-3m", "property": "relaxed structure and formation energy", "method": {"name": "r²SCAN", "program": "dft", "known_error": "On compounds other than oxides and halides in our tests, it missed measured formation enthalpies by 0.06 eV per atom and volumes by 1.6% on average. Its competing phases and elements may have used one too. Put on one zero, their energies agreed within 0.13 meV per atom in nine of ten, but about one magnetic run in fifty ended in another state."}, "notes": ["A learned potential took the relaxation's first steps, and DFT finished it. No distortion of lower symmetry was looked for, except any that an order of spins or orbitals brings, so the crystal may be unstable against one.", "The hull is built from a list of measured and predicted phases of these elements, in the same method. Most of those were relaxed by a learned potential and then loosely by DFT, which in a few left the potential's cell as it was.", "In our tests the cohesive energies of 22 transition metals missed by 0.4 eV per atom on average, and a compound carries its elements' errors in proportion.", "Our list of phases has no other structure of this formula, so none was compared.", "The gap in r²SCAN is typically 20 to 30% too narrow, by our tests."], "values": {"formation_energy_eV_per_atom": -0.412, "energy_above_hull_meV_per_atom": 0, "cohesive_energy_eV_per_atom": 5.55, "band_gap_eV": 4.62, "gap_is_direct": false, "least_direct_gap_eV": 4.78, "density_g_per_cm3": 2.98, "volume_Å3_per_atom": 17.5, "magnetic_order": "none", "dimensions_of_bonding": 3, "is_polar": false, "nearest_neighbours_Å": {"C–N": 1.17, "Fe–C": 1.88, "Mg–N": 2.15, "Cs–N": 3.7}, "neighbours": {"Cs": "12 N at 3.70 Å and 12 C at 3.74 Å", "Mg": "6 N at 2.15 Å [MgN₆ octahedron]", "Fe": "6 C at 1.88 Å [FeC₆ octahedron]", "C": "1 N at 1.17 Å, 1 Fe at 1.88 Å (N–C–Fe 180°) and 4 Cs at 3.74 Å", "N": "1 C at 1.17 Å, 1 Mg at 2.15 Å and 4 Cs at 3.70 Å"}, "lowest_mixture_of_other_formulas": [{"formula": "MgCN2", "space_group": "R-3m", "share_of_atoms": 0.25, "formation_energy_eV_per_atom": -0.754, "structure_is_from": "the Materials Project"}, {"formula": "Cs2CN2", "space_group": "C2/m", "share_of_atoms": 0.234, "formation_energy_eV_per_atom": -0.566, "structure_is_from": "the Materials Project"}, {"formula": "C", "share_of_atoms": 0.203}, {"formula": "CsC2N3", "space_group": "P1", "share_of_atoms": 0.188, "formation_energy_eV_per_atom": -0.25, "structure_is_from": "our own calculations"}, {"formula": "FeN", "space_group": "F-43m", "share_of_atoms": 0.125, "formation_energy_eV_per_atom": -0.15, "structure_is_from": "the Materials Project"}], "energy_above_that_mixture_meV_per_atom": -25}, "structure": {"cell": {"a": 10.385}, "sites": [["Cs", "8c", 0.25, 0.25, 0.25], ["Mg", "4a", 0, 0, 0], ["Fe", "4b", 0.5, 0.5, 0.5], ["C", "24e", 0.3192, 0, 0], ["N", "24e", 0.2068, 0, 0]], "relaxed_in": "r²SCAN", "before_relaxation": {"source": "a calculated one from the Materials Project", "space_group": "Fm-3m", "cell": {"a": 10.475}, "sites": [["Cs", "8c", 0.25, 0.25, 0.25], ["Mg", "4a", 0, 0, 0], ["Fe", "4b", 0.5, 0.5, 0.5], ["C", "24e", 0.3203, 0, 0], ["N", "24e", 0.2076, 0, 0]]}}, "notes_on_the_results": {"notes": ["The formation energy is relative to bcc Cs, hcp Mg, ferromagnetic bcc Fe, graphite and N₂ molecules.", "The relaxed crystal is itself among the listed phases, one from the Materials Project, and the Materials Project or the COD lists a sample in its space group.", "No moments survive from a start with parallel spins.", "The band gap is indirect, from X to Γ. The least direct gap lies at X."]}, "run_times": {"relaxation_and_ground_state": ["r²SCAN single point, 2 runs (16 atoms): 6 s (3×3×3 k-mesh, spin-polarised) and 7 s (5×5×5 k-mesh) on 4 vCPUs (AMD EPYC).", "r²SCAN relaxation (16 atoms, 3×3×3 k-mesh, 5 steps): 10 s on 4 vCPUs (AMD EPYC).", "r²SCAN single point with band energies, 2 runs (16 atoms, 3×3×3 k-mesh): 7 s (bands at 5 k-points) and 9 s (bands at 21 k-points) on 4 vCPUs (AMD EPYC).", "Together these used 2.6 vCPU-minutes."]}}